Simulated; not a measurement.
{"formula": "Hf2CoCuSn2", "space_group": "P3m1", "property": "Bader charges", "method": {"name": "r²SCAN, with Bader's analysis of the density", "program": "our DFT code", "known_error": "In our tests on over 100 crystals, our DFT code's and VASP's mean charges of an element differed by 0.01 e in the median, and by about 0.3 e at most, in perchlorates, where our DFT code's match a calculation with all the electrons."}, "notes": ["A Bader charge is not an oxidation state: in a salt it's usually smaller, and in an alloy it also counts how the atoms share the space.", "Our own script averages the atoms' charges, and gives any maximum of the density on a bond between two like atoms of a non-metal or metalloid to those atoms.", "Electrons between the atoms, as in an electride, count as an atom's unless the density has a maximum there.", "The values leave out spin–orbit coupling.", "The remaining notes are on the crystal's structure and ground state.", "r²SCAN puts the magnetic metals Cr, Fe and Co too low in energy beside many of their compounds, so one that has been made can seem unstable, most of all where that element is among its competing phases."], "caution": "The crystal's structure or ground state is in some doubt; see the notes after the results.", "values": {"mean_charges_e": {"Hf": 1.47, "Co": -0.95, "Cu": -0.72, "Sn": -0.64}, "mean_basin_volumes_Å3": {"Hf": 15.2, "Co": 16.5, "Cu": 16.2, "Sn": 23.2}}, "structure": {"cell": {"a": 4.316, "c": 6.784}, "sites": [["Hf", "1a", 0, 0, 0], ["Hf", "1a", 0, 0, 0.479], ["Co", "1b", "1/3", "2/3", 0.1361], ["Cu", "1c", "2/3", "1/3", 0.6401], ["Sn", "1b", "1/3", "2/3", 0.7513], ["Sn", "1c", "2/3", "1/3", 0.2411]], "relaxed_in": "r²SCAN", "starting_structure": "a calculated one from the Materials Project"}, "ground_state": {"method": "r²SCAN", "program": "our DFT code", "energy_above_hull_meV_per_atom": 9, "magnetic_order": "none"}, "notes_on_the_results": {"notes": ["The remaining notes are on the crystal's structure and ground state.", "The ground state's bands, in r²SCAN, touch or overlap only slightly, and that functional can close a real gap."]}, "run_times": {"this_property": ["Our DFT code, r²SCAN single point with Bader charges (6 atoms, 972 k-points): 53 s on 4 vCPUs (AMD EPYC)."]}}